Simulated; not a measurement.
{"formula": "MgNiPd2", "space_group": "P4/mmm", "property": "magnetocrystalline anisotropy and orbital moments", "method": {"name": "r²SCAN with spin–orbit coupling, in the projected form, by second variation, summed by tetrahedra", "program": "dft", "known_error": "On 20 ferromagnetic metals in our tests, given their measured structures and orders, it had the measured easy direction for 16 and the anisotropy constant within a factor of two for 10, but another order can reverse its sign. r²SCAN has no unique form for spins that can tilt. On 60 random magnets with small cells, in the DFT code but with smearing, older PAW data and coarser k-meshes, the spin–orbit part in its multicollinear form, which we trust less, differed from the projected form's by a median of 21%, and had the other sign for 6. In the projected form, second variation came within 10% of self-consistent runs for 56 of the 58 of those that had both."}, "notes": ["The anisotropy is for 0 K, and includes the dipolar energy. We haven't tested the orbital moments against measurements.", "The remaining notes are on the crystal's structure and ground state.", "r²SCAN can give a metal moments that are too large, or that the real one lacks, and can choose the wrong order."], "structure": {"cell": {"a": 4.286, "c": 3.053}, "sites": [["Mg", "1a", 0, 0, 0], ["Ni", "1c", 0.5, 0.5, 0], ["Pd", "2e", 0, 0.5, 0.5]], "relaxed_in": "r²SCAN", "starting_structure": "a calculated one from the Alexandria database"}, "values": {"anisotropy_constant_MJ_per_m3": -0.85, "anisotropy_energy_meV_per_magnetic_atom": -0.3, "easy_plane_at_right_angles_to": "c", "direction_is_clear_of_the_k_point_error": true, "orbital_moments_μB": {"spins along c": {"Ni": 0.041}, "spins along a": {"Ni": 0.093}}}, "ground_state": {"method": "r²SCAN", "program": "dft", "energy_above_hull_meV_per_atom": 94, "magnetic_order": "antiferromagnetic"}, "notes_on_the_results": {"notes": ["In the calculated order, spins are parallel out to 3.05 Å, and opposed in all of the Ni–Ni pairs at 4.29 Å and in all at 5.26 Å. The real crystal's pattern can be another.", "Spin–orbit coupling is added to the collinear state by second variation. In r²SCAN the spin moments within atomic spheres are Ni ±0.86 μB.", "The spins lie in the plane at right angles to c. Along c they cost 0.298 meV per magnetic atom more, so K = −0.85 MJ/m³, to within about 0.07 from the k-points and how they are summed.", "In meV per magnetic atom, the energy along a less that along c is made of −0.253 from spin–orbit coupling in second variation with smearing, −0.049 from removing the smearing and +0.004 from the dipolar fields between the atoms (without a sample's shape). Half the change in each element's spin–orbit energy is Mg +0.000, Ni −0.420, Pd +0.180. That splits what two elements cause together equally between them, and would add up to the first part if second order were exact.", "Orbital moments are means over a site's atoms, projected on orthogonalised (Löwdin) atomic orbitals, in second variation, and positive where parallel to the atom's spin.", "The dipolar part is summed over the spin density of the run without spin–orbit coupling. It leaves out each atom's field on itself, taking an atom to be all the points that lie nearest to it.", "In its projected form, r²SCAN sees the spin density only along the direction that is being tested, so a tilt of the spins away from that direction has no exchange field.", "By the DFT code's own check, the state without spin–orbit coupling may be unstable. No lower one was sought, and it could have another anisotropy.", "The finest k-mesh has 8,748 points. The directions' energies are summed on it by tetrahedra, which have no smearing but converge more slowly with the k-mesh. The density, the spin and orbital moments and the elements' shares have a Gaussian smearing of 0.1 eV. The PAW data and the cutoff, of 528 eV, are the defaults of the DFT code."]}, "run_times": {"this_property": ["r²SCAN single point (8 atoms, 324 k-points, spin-polarised): 18 s on 4 vCPUs (Intel Xeon).", "NumPy and SciPy, dipolar sum over the spin density: 3 s on 4 vCPUs (Intel Xeon).", "r²SCAN single point with force-theorem magnetic anisotropy, continued from the converged state, 2 runs (8 atoms, 324 k-points, spin-polarised): 3.2 min (2,592-point k-mesh for the non-self-consistent bands) and 7.0 min (8,748-point k-mesh for the non-self-consistent bands) on 4 vCPUs (Intel Xeon).", "Together these used 42 vCPU-minutes."]}}